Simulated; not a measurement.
{"formula": "Na2PaSnTe4", "space_group": "P2/m", "property": "electric field gradients and quadrupole couplings", "method": {"name": "r²SCAN+rVV10", "program": "dft", "known_error": "In our tests on 74 crystals, none a known magnet or with a U, 83 quadrupole couplings lay typically 10% from the measured ones, but small ones can be far off, and in four salts with nearly degenerate d orbitals Fe's Mössbauer splittings were mostly 1.6 to 3 times too large."}, "notes": ["The gradients are for atoms at rest. Vzz is the tensor's principal value of largest size. A coupling is the size of eQVzz/h, for the isotope's tabulated quadrupole moment Q (Stone, IAEA, INDC(NDS)-0833, 2021). A site's number counts its element's sites in the structure's order.", "Spin–orbit coupling is left out, which can move the gradients at and beside Pa, Sn and Te. In our tests it moved some heavy elements' by next to nothing, and Bi's in Bi₂Se₃ by over half.", "The gradients are those of the magnetic state, whose order, uneven filling of the orbitals or slight distortion can give a site a gradient or an asymmetry that the structure's symmetry forbids. Where it makes a site's atoms differ, the largest is given. An NQR line leaves out the hyperfine field of that order, which would split it.", "The remaining notes are on the crystal's structure and ground state.", "Few compounds of Pa have been made, so a missing competing phase is likelier than usual.", "A partly filled 5f shell has several states in r²SCAN, and a calculation can end in one that is up to 0.1 eV per atom above the lowest, with another gap and another ranking of the magnetic orders. In our tests, r²SCAN's volumes for metals with moments on uranium, plutonium or americium ran from 6% too small to 15% too large.", "The ground state's moments on protactinium are the spins alone, without the orbital moments that spin–orbit coupling brings. The real moments on protactinium, and their order, may be quite different, and in many such metals they vanish.", "r²SCAN+rVV10 can choose the wrong magnetic order, or give one to a crystal that really has none."], "caution": "Some of these results are doubtful; see the notes after them.", "values": {"sites": {"Na1": {"Vzz_1e21_V_per_m2": -0.127, "asymmetry": 0.94, "Vzz_axis": "at 47° to its shortest bond (to Te)", "isotope": "23Na", "quadrupole_coupling_size_MHz": 0.319, "highest_NQR_line_MHz": 0.182}, "Na2": {"Vzz_1e21_V_per_m2": -0.058, "asymmetry": 0.38, "Vzz_axis": "at 46° to its shortest bond (to Te)", "isotope": "23Na", "quadrupole_coupling_size_MHz": 0.147, "highest_NQR_line_MHz": 0.075}, "Pa": {"Vzz_1e21_V_per_m2": null}, "Sn": {"Vzz_1e21_V_per_m2": 2.63, "asymmetry": 0.04}, "Te1": {"Vzz_1e21_V_per_m2": 12.6, "asymmetry": 0.22}, "Te2": {"Vzz_1e21_V_per_m2": -13.8, "asymmetry": 0.2}}}, "structure": {"cell": {"a": 7.722, "b": 4.443, "c": 7.911, "beta": 108.65}, "sites": [["Na", "1a", 0, 0, 0], ["Na", "1f", 0, 0.5, 0.5], ["Pa", "1e", 0.5, 0.5, 0], ["Sn", "1g", 0.5, 0, 0.5], ["Te", "2m", 0.2623, 0, 0.7574], ["Te", "2n", 0.2639, 0.5, 0.2444]], "relaxed_in": "r²SCAN+rVV10", "starting_structure": "a calculated one from the Alexandria database"}, "ground_state": {"method": "r²SCAN+rVV10", "program": "dft", "energy_above_hull_meV_per_atom": 27, "magnetic_order": "ferromagnetic", "kind_of_order_is_decided_in_this_method": false}, "notes_on_the_results": {"notes": ["In 10²¹ V/m², Vzz comes out as −9.62 (asymmetry 0.73) at Pa. That isn't given as a value, since the f shell may be partly filled, and this calculation can't be relied on for which of its orbitals are filled.", "Where the asymmetry is near 1, Vzz's sign and axis say little.", "The remaining notes are on the crystal's structure and ground state.", "The magnetic order is undecided, since the lowest states are too close to rank with confidence.", "In r²SCAN+rVV10, a gap as narrow as this crystal's is often half the real one, or less."]}, "run_times": {"this_property": ["r²SCAN+rVV10 single point with electric field gradients, 2 runs (8 atoms, spin-polarised): 6.7 min (686 k-points) and 8.1 min (1,620 k-points) on 16 vCPUs (Intel Xeon)."]}}